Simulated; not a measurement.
{"formula": "Ti3VO8", "space_group": "C222", "property": "phonon spectrum", "method": {"name": "harmonic phonons by finite displacements in r²SCAN+U", "program": "Our DFT code for the forces and phonopy 4.13 for the interpolation, with our own scripts for the force constants and sums", "known_error": "In our tests of r²SCAN, 11 of 136 crystals with a measured structure had an imaginary mode, and in 7 crystals whose lowest mode was at 20i to 73i cm⁻¹, VASP's lay within 9 cm⁻¹ of it."}, "notes": ["The force constants are from frozen waves at 6 distinct wavevectors, on a superlattice that is at least 10 Å across.", "The LO–TO splitting is from Born charges and ε∞ found by perturbation theory in our DFT code with PBEsol+U, on the crystal as relaxed in PBEsol+U, with a U of 2.4 eV on V, so the longitudinal modes and the highest frequency are less sure than the rest.", "The optical frequencies at Γ are without the shift of the longitudinal modes.", "The zone's boundary is listed only where a wave doubles the cell.", "The dispersion's lines are in the reciprocal axes of the conventional cell, and run from Γ up to the wave that doubles the primitive cell. A point with * is interpolated, which is least sure for the lowest branches, and can make a real mode imaginary. At ζ = 0 the longitudinal modes have their shift for that direction.", "A negative frequency is an imaginary one.", "Wavevectors q are in the reciprocal axes of the conventional cell. After ≡ comes the shortest equivalent one.", "The remaining notes are on the crystal's structure and ground state.", "r²SCAN+U can choose the wrong magnetic order, or give one to a crystal that really has none.", "A U can give moments to a compound with one d electron that really has none, as it does the metal SrVO₃, and VO₂, whose ions really pair."], "caution": "Some of these results are doubtful; see the notes after them.", "structure": {"cell": {"a": 5.329, "b": 9.01, "c": 5.727}, "sites": [["Ti", "2a", 0, 0, 0], ["Ti", "4k", 0.25, 0.25, 0.7541], ["V", "2d", 0, 0, 0.5], ["O", "4g", 0, 0.2217, 0], ["O", "4h", 0, 0.2113, 0.5], ["O", "8l", 0.2388, 0.0347, 0.7508]], "relaxed_in": "r²SCAN+U (U = 1.4 eV on Ti and 1 eV on V)", "starting_structure": "a calculated one from the Alexandria database"}, "values": {"has_imaginary_modes": true, "most_imaginary_frequency_cm-1": -57, "most_imaginary_at": "q = (1/2, 1/2, 0)", "highest_frequency_cm-1": 802, "optical_frequencies_at_gamma_cm-1": [-18, 60, 123, 129, 152, 190, 263, 263, 293, 323, 333, 353, 355, 370, 371, 412, 416, 454, 466, 485, 490, 512, 528, 533, 534, 546, 568, 576, 600, 606, 639, 648, 789], "highest_longitudinal_frequency_at_gamma_cm-1": 797, "frequencies_at_zone_boundary_cm-1": {"q = (1/2, 1/2, 0)": [-57, 70, 118, 130, 158, 160, 212, 229, 233, 262, 302, 306, 316, 323, 339, 357, 379, 383, 410, 428, 430, 458, 480, 492, 512, 523, 546, 550, 563, 569, 587, 639, 641, 662, 764, 769], "q = (1, 0, 1/2) ≡ (0, 1, 1/2)": [-47, 115, 125, 149, 174, 177, 215, 219, 229, 266, 282, 306, 307, 317, 335, 338, 357, 364, 401, 452, 465, 469, 485, 487, 522, 525, 536, 539, 544, 557, 594, 600, 685, 699, 746, 774], "q = (1, 0, 0) ≡ (0, 1, 0)": [-45, 6, 95, 138, 148, 154, 178, 184, 190, 226, 263, 266, 290, 326, 349, 369, 384, 385, 412, 413, 444, 469, 477, 517, 523, 545, 556, 556, 556, 562, 584, 637, 652, 693, 697, 786], "q = (0, 0, 1/2)": [-38, 53, 74, 117, 166, 169, 216, 218, 224, 244, 269, 278, 302, 304, 362, 368, 420, 429, 439, 444, 447, 448, 478, 502, 506, 518, 539, 552, 577, 581, 590, 598, 656, 657, 748, 802], "q = (1/2, 1/2, 1/2)": [24, 49, 68, 94, 169, 178, 195, 233, 249, 265, 269, 281, 301, 314, 320, 334, 391, 393, 411, 413, 458, 481, 492, 502, 518, 520, 542, 551, 551, 576, 582, 605, 649, 680, 743, 754]}, "dispersion_cm-1": {"(ζ, 0, 0)": {"ζ = 0": [0, 0, 0, 57, 60, 123, 131, 186, 263, 263, 293, 323, 333, 341, 355, 370, 371, 412, 412, 416, 454, 466, 485, 490, 512, 528, 533, 546, 566, 576, 600, 606, 639, 648, 738, 789], "ζ = 1/2*": [23, 104, 118, 139, 149, 151, 186, 228, 243, 259, 307, 317, 320, 320, 353, 373, 384, 401, 408, 428, 434, 447, 465, 468, 513, 537, 547, 555, 564, 568, 592, 618, 642, 669, 752, 771], "ζ = 1": [-45, 6, 95, 138, 148, 154, 178, 184, 190, 226, 263, 266, 290, 326, 349, 369, 384, 385, 412, 413, 444, 469, 477, 517, 523, 545, 556, 556, 556, 562, 584, 637, 652, 693, 697, 786]}, "(0, ζ, 0)": {"ζ = 0": [-18, 0, 0, 0, 60, 129, 152, 172, 191, 263, 263, 294, 323, 333, 353, 363, 370, 412, 416, 454, 460, 485, 490, 502, 518, 533, 534, 541, 568, 576, 600, 607, 639, 648, 731, 789], "ζ = 1/2*": [-40, 21, 92, 107, 126, 145, 156, 188, 190, 214, 254, 265, 312, 329, 354, 370, 392, 394, 403, 427, 450, 479, 486, 509, 524, 542, 542, 543, 565, 570, 580, 632, 648, 675, 717, 789], "ζ = 11/12*": [-45, 7, 99, 136, 147, 154, 177, 180, 190, 229, 263, 264, 291, 326, 349, 369, 384, 385, 409, 417, 443, 469, 478, 518, 523, 545, 554, 556, 557, 563, 584, 637, 652, 692, 699, 786], "ζ = 1": [-45, 6, 95, 138, 148, 154, 178, 184, 190, 226, 263, 266, 290, 326, 349, 369, 384, 385, 412, 413, 444, 469, 477, 517, 523, 545, 556, 556, 556, 562, 584, 637, 652, 693, 697, 786]}, "(0, 0, ζ)": {"ζ = 0": [-18, 0, 0, 0, 123, 129, 146, 152, 191, 263, 293, 308, 323, 353, 355, 360, 371, 412, 415, 454, 466, 485, 489, 512, 513, 528, 534, 546, 568, 576, 596, 607, 639, 648, 721, 797], "ζ = 1/4*": [-28, 38, 51, 115, 129, 148, 167, 194, 198, 254, 279, 300, 325, 332, 344, 371, 397, 403, 435, 446, 460, 466, 497, 499, 516, 523, 537, 545, 573, 582, 596, 596, 646, 654, 735, 800], "ζ = 1/2": [-38, 53, 74, 117, 166, 169, 216, 218, 224, 244, 269, 278, 302, 304, 362, 368, 420, 429, 439, 444, 447, 448, 478, 502, 506, 518, 539, 552, 577, 581, 590, 598, 656, 657, 748, 802]}}, "density_of_states": {"bin_width_cm-1": 50, "percent_of_modes": [2, 4, 6, 7, 6, 8, 8, 8, 7, 8, 12, 9, 4, 5, 2, 3, 0], "percent_imaginary": 1.3}, "mean_frequency_cm-1": null, "zero_point_energy_meV_per_atom": null, "vibrational_entropy_J_per_K_mol_atoms": null, "isochoric_heat_capacity_J_per_K_mol_atoms": null}, "ground_state": {"method": "r²SCAN+U", "program": "our DFT code", "energy_above_hull_meV_per_atom": 109, "magnetic_order": "ferromagnetic", "kind_of_order_is_decided_in_this_method": false}, "notes_on_the_results": {"notes": ["There are imaginary modes at 5 of the 6 wavevectors that were calculated. The lowest calculated mode is 57i cm⁻¹ at q = (1/2, 1/2, 0). It has 69% of its kinetic energy on Ti and 25% on V. Ti moves furthest. So the crystal would distort at 0 K, unless zero-point motion prevents it. Heat can make such a structure stable, which harmonic phonons can't show.", "The sums over the modes don't count as values, since they need every mode to be real. With every imaginary mode, which is 1.3% of all, taken as a real one of the same size, the sums over the zone give a mean frequency of 396 cm⁻¹, a zero-point energy of 73.6 meV per atom, and at 298 K an entropy of 17.4 and a heat capacity of 18.1 J/(K·mol of atoms).", "The forces are those of its calculated ferromagnetic order at 0 K.", "The remaining notes are on the crystal's structure and ground state.", "The magnetic order is undecided, since the lowest states are too close to rank with confidence.", "The gap depends on the order: in r²SCAN+U and on the same k-points, another state, with opposed spins and no net moment, has a gap that is 0.09 eV wider."]}, "run_times": {"this_property": ["Our DFT code, r²SCAN+U single point (12 atoms, 6×6×6 k-mesh, spin-polarised): 56 s on 4 vCPUs (AMD EPYC).", "Our DFT code, r²SCAN+U single point, 90 runs (spin-polarised): from 23 s (12 atoms, 6×6×6 k-mesh) to 97 s (24 atoms, 108 k-points) on 16 vCPUs (AMD EPYC), summing to 78 min.", "Our DFT code, PBEsol+U single point, 5 runs (12 atoms, spin-polarised): from 9 s (48 k-points, light settings) to 32 s (7×7×7 k-mesh) on 4 vCPUs (AMD EPYC), summing to 75 s.", "Our DFT code, PBEsol+U search for the lowest filling of the orbitals, 2 runs (12 atoms, 3×3×3 k-mesh, spin-polarised, light settings): 6 to 24 s each on 4 vCPUs (AMD EPYC).", "Our DFT code, PBEsol+U relaxation (12 atoms, 60 k-points, spin-polarised, 6 steps): 19 s on 4 vCPUs (AMD EPYC).", "Our DFT code, PBEsol+U single point with band energies (12 atoms, 7×7×7 k-mesh, bands at 79 k-points, spin-polarised): 15 s on 16 vCPUs (AMD EPYC).", "Our DFT code, PBEsol+U single point with band energies, 2 runs (12 atoms, 7×7×7 k-mesh, spin-polarised): 27 s (bands at 5 k-points) and 28 s (bands at 16 k-points) on 4 vCPUs (AMD EPYC).", "Our DFT code, PBEsol+U DFPT permittivity and Born charges with their ground state (12 atoms, 180 k-points, 360-point k-mesh for the field's response in a reduced basis, 10×10×10 k-mesh for the sum of the electric susceptibility, spin-polarised): 3.1 min on 16 vCPUs (AMD EPYC).", "phonopy, phonon spectrum and thermal properties from given force constants (12 atoms): 4 s on 4 vCPUs (AMD EPYC).", "phonopy, phonon density of states from given force constants (12 atoms): 3 s on 4 vCPUs (AMD EPYC).", "phonopy, phonon dispersion from given force constants (12 atoms): 2 s on 4 vCPUs (AMD EPYC).", "Together these used 22 vCPU-hours."]}}